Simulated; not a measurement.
{"formula": "BaSrO2", "space_group": "R-3m", "property": "point defect", "of": {"defect": "N on O's site"}, "method": {"name": "HSE06 supercell at one k-point, with the atoms held where r²SCAN left them after a search in PBEsol, and corrected for its size, with a higher spin's energy counted from its closed shell's by a second code", "program": "VASP 6.6.1, with our DFT code for the band gap and the permittivities, our DFT code for the energy of a higher spin against its closed shell, and pydefect 0.10.1 for the correction", "known_error": "Only two deep acceptors' levels were checked, which were 0.06 and 0.13 eV deeper than measured. None of those checks against measurement had a state whose energy was counted from its closed shell's by a second code, as one is here."}, "notes": ["Charges from +3 to −1 were calculated, in a supercell of 48 atoms whose images lie 10.0 Å apart. There, at one mean-value k-point, away from Γ, VASP relaxed 21 defect structures with PBEsol, and then, with r²SCAN, the best at each charge that the defect held. A relaxation stops, often at its first step in the second functional, once it is predicted to gain under 4 meV more in the first or 8 meV in the second, and that gain is counted. One that runs out of steps may have up to 50 meV left. The size correction (after Kumagai and Oba) uses a static permittivity of 28 to 29 by axis.", "The remaining notes are on the crystal's structure and ground state.", "The gap in r²SCAN is typically 20 to 30% too narrow, by our tests."], "caution": "Some of these results are doubtful; see the notes after them.", "structure": {"cell": {"a": 3.775, "c": 18.621}, "sites": [["Ba", "3a", 0, 0, 0], ["Sr", "3b", 0, 0, 0.5], ["O", "6c", 0, 0, 0.2448]], "relaxed_in": "r²SCAN", "starting_structure": "a calculated one from the Materials Project"}, "values": {"host_band_gap_eV": 4.0, "stable_charges": null, "transition_levels": [{"charges": "+3/0", "above_valence_band_eV": null, "below_conduction_band_eV": null}, {"charges": "0/-1", "above_valence_band_eV": 2.45, "below_conduction_band_eV": 1.55}]}, "ground_state": {"method": "r²SCAN", "program": "our DFT code", "energy_above_hull_meV_per_atom": 23, "magnetic_order": "none"}, "notes_on_the_results": {"notes": ["VASP then ran HSE06 on five of the defect's structures and on the perfect cell, with the atoms held. Those are the states that were stable in r²SCAN or might become so, and the hybrid hasn't tested any other charge. The valence-band top is the perfect cell's highest level, moved by r²SCAN's step from its k-point to the true top, and the gap of 4.0 eV is HSE06's by our DFT code.", "The level (0/−1) lies 2.45 eV above the valence-band top and 1.55 eV below the conduction-band bottom.", "At a charge of −1, it has 3 Sr at 2.64 Å and 3 Ba at 2.67 Å, where O had 3 Sr at 2.62 Å and 3 Ba at 2.73 Å. At a charge of 0, with one unpaired electron and 83% of the atoms' spin on one N, it has 3 Ba at 2.64 to 2.82 Å and 3 Sr at 2.68 to 2.71 Å, where O had 3 Sr at 2.62 Å and 3 Ba at 2.73 Å. At a charge of +3, with two unpaired electrons and 85% of the atoms' spin on one N and one O, it has 1 O at 1.27 Å, 1 Sr at 2.68 Å and 2 Ba at 2.87 Å, where O had 3 Sr at 2.62 Å and 3 Ba at 2.73 Å (of which 1 Ba is now 2.95 Å away and 2 Sr are now 3.00 Å away), and one O atom has moved 2.5 Å towards the defect's site.", "Where a closed shell's last filled and first empty orbitals lay close in energy and were at least partly localised, our DFT code relaxed it in r²SCAN both without spin and as a triplet. For the charge of +3, where they lay 0.18 eV apart, the triplet was then relaxed in VASP too, and there it lies 0.87 eV lower than the closed shell, and so takes its place. Our DFT code then ran HSE06 on both spins, each held at its own structure in r²SCAN. The higher spin's energy is VASP's for the closed shell plus our DFT code's difference, and its atoms' spins are our DFT code's, by Hirshfeld's partition. In HSE06 the triplet at +3 is 1.08 eV lower than the closed shell, and takes its place. No state with opposed spins and no net moment was sought.", "At a charge of +3, HSE06 leaves a force of 1.3 eV/Å, net of any in the perfect cell, on an atom, so that state might gain up to some tenths of an eV by relaxing.", "No charge more positive than +3 was calculated, though it may reach one, so a level may be missing. Each charge's spin was chosen at a k-point that splits degenerate levels, and in PBEsol unless another came close there or a triplet was run as above, so a higher one may be the true one. Only the nearest neighbours are listed, so longer bonds may be left out.", "HSE06 often makes so wide a gap too narrow, by a few tenths of an eV or, in the widest, by over 2 eV, so levels may lie further from one edge or both than is given, and one just inside the true gap may be missed.", "With two or more holes, this defect may have a lower structure than the search found, since the atoms around it can then bond or move in more ways than were tried. So the values that this is likeliest to change aren't given, and the others are for the structures that were found.", "The remaining notes are on the crystal's structure and ground state.", "Learned potentials relaxed some other structures of this formula and put them higher, and DFT didn't calculate them, so one may still be lower."]}, "run_times": {"this_property": ["Our DFT code, r²SCAN single point (4 atoms, 108 k-points): 3 s on 4 vCPUs (Intel Xeon 6975P-C).", "Our DFT code, HSE06 single point (4 atoms, 64 k-points): 4 s on 16 vCPUs (AMD EPYC).", "Our DFT code, r²SCAN single point with band energies (4 atoms, 256 k-points, bands at 4 k-points): 4 s on 4 vCPUs (AMD EPYC 9R45).", "Our DFT code, r²SCAN DFPT Γ-point phonons, permittivity and Born charges with their ground state (4 atoms, 108 k-points, further k-points of its own for the field's response): 30 s on 4 vCPUs (Intel Xeon Platinum 8259CL).", "pydefect, finite-size charge corrections, 30 runs: 1 to 4 s each on 4 vCPUs, summing to 73 s.", "Our DFT code, r²SCAN relaxation of a supercell's atoms, to compare its spins, 2 runs (48 atoms, 1 k-point): 2.0 min (4 steps) and 5.0 min (spin-polarised, 9 steps) on 4 vCPUs (Intel Xeon).", "Our DFT code, HSE06 single point of a supercell, to compare its spins, 2 runs (48 atoms, 1 k-point): 5.5 min and 7.3 min (spin-polarised) on 4 vCPUs (Intel Xeon).", "Its runs, timed or not, include those on the perfect crystal, and the semilocal search for the defect's structures."]}}